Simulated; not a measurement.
{"formula": "Ag2CrO4", "space_group": "Fd-3m", "property": "band gap under pressure", "method": {"name": "r²SCAN, from cells of slightly less and more volume with the shape and atoms relaxed, at 0 K", "program": "dft", "known_error": "In our tests of r²SCAN on nine mostly stiff crystals without moments, the gap's dE/d ln V was on average 1.0 eV from the measured one and its dE/dP 7 meV per GPa, though a soft crystal's error per GPa can be many times that."}, "notes": ["The remaining notes are on the crystal's structure and ground state.", "The gap in r²SCAN is typically 20 to 30% too narrow, by our tests."], "structure": {"origin_choice": 2, "cell": {"a": 8.991}, "sites": [["Ag", "16c", 0, 0, 0], ["Cr", "8b", 0.375, 0.375, 0.375], ["O", "32e", 0.2686, 0.2686, 0.2686]], "relaxed_in": "r²SCAN", "starting_structure": "a guess, made by putting other elements into another crystal's structure, and relaxing or resizing it with learned potentials"}, "values": {"gap_slope_with_pressure_meV_per_GPa": -34.1, "gap_slope_with_log_volume_eV": 3.24, "least_direct_gap_slope_with_log_volume_eV": 3.24, "hydrostatic_bulk_modulus_GPa": 95.0}, "measured": ["Measured on Ag2CrO4 (Pnma): bulk modulus 52 GPa (powder, 295 K, X-ray diffraction in a diamond-anvil cell to 3.5 GPa)."], "ground_state": {"method": "r²SCAN", "program": "dft", "energy_above_hull_meV_per_atom": 0, "band_gap_eV": 1.49, "magnetic_order": "none"}, "notes_on_the_results": {"notes": ["With 2% less and more volume (steps of 0.02 in ln V), and the shape and atoms relaxed, the pressure changes by +2.01 and −1.79 GPa, which is a bulk modulus of 95.0 GPa.", "The r²SCAN gap changes by −65 meV when squeezed and by +65 meV when stretched, so dE/d ln V is 3.24 eV and dE/dP is −34.1 meV per GPa.", "The gap stays direct, so the least direct gap has nearly the same slope."]}, "run_times": {"this_property": ["r²SCAN relaxation in a fixed cell, 3 runs (14 atoms, 6×6×6 k-mesh): from 8 s (1 step) to 13 s (3 steps) on 4 vCPUs (AMD EPYC), summing to 33 s.", "r²SCAN single point with band energies, 3 runs (14 atoms, 4×4×4 k-mesh, bands at 22 k-points): 7 to 9 s each on 4 vCPUs (AMD EPYC), summing to 25 s.", "Together these used 3.9 vCPU-minutes."]}}